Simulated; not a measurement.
{"title": "Selective deposition: RuO₄ [ruthenium tetroxide] on a layer of the inhibitor EtI [iodoethane] on bare TiN(100)", "layer": {"each_molecule_binds_by": "EtI → C₂H₅* + I*", "molecules_in_the_full_cell": 3, "molecules_per_nm2": 1.7, "note": "The layer is taken as given here, whether or not it would form and last at a process's temperature."}, "notation": "A star marks what is bound to the surface, and an inhibitor's group is written as its formula in square brackets.", "series": [{"series": "Selective deposition: RuO₄ [ruthenium tetroxide] on a layer of EtI [iodoethane] on each surface", "what_changes": "the surface"}, {"series": "Selective deposition: each precursor on a layer of EtI [iodoethane] on bare TiN(100)", "what_changes": "the precursor"}, {"series": "Selective deposition: RuO₄ [ruthenium tetroxide] on a layer of each inhibitor on bare TiN(100)", "what_changes": "the inhibitor"}], "method": {"slab": "The slab was cut from the bulk crystal, with 4 atomic layers. The lowest 2 are held at the bulk's places. Its pattern was then repeated in a wider cell. Learned potentials proposed the layer's packing. For this record DFT relaxed all but the 80 held atoms of the slab's 184 (Ti₈₀C₆H₁₅N₈₀I₃), in a periodic cell of 13.36 by 13.36 Å at 90° (1.78 nm²) that is 22.5 Å high. Those atoms and that height are the full layer's.", "dft": "Plane-wave PAW DFT, with a cutoff of 540 eV (around which the plane waves fade out), a 2×2 mesh of k-points shifted from Γ by 0.5 and 0.5 of a step, Gaussian smearing of 0.2 eV and a dipole correction. Each gas is one molecule in a box, at the same cutoff. Structures were converged on r²SCAN+rVV10's own forces, to 0.05 eV/Å, or at worst 0.1, unless a doubt says otherwise, by our optimiser, in which a learned potential only chooses the next point. Each energy is then a single point with a search for lower electronic states, magnetic ones included. The values in optB88-vdW and rev-vdW-DF2 are such single points on r²SCAN+rVV10's structures, and not those methods' own minima or saddles. The values on a finer k-mesh are single points on the same structures.", "search": "The structures were proposed by the potential PET-MAD (PET-MAD-S 1.6, learned from r²SCAN without spin), with D3(BJ) added. For binding, the whole precursor was dropped on the layer from up to 30 starts, and the lowest were briefly annealed with the layer. A reaction's own start counts as bound too, unless the potential's way in to it has a hump that would hinder it. A lower start behind such a hump is noted, or listed as a reaction if it binds by over 1.8 eV. Each search's energies count from the lowest, in DFT, of a few forms of the layer alone, among them any lower one that it had itself made. These reactions were searched, unless a note says otherwise: the sort that is fastest on the clean face and up to two others, at the roomiest places that the layer leaves, and the likeliest of a few sorts of attack on the inhibitor. For each, the precursor was lowered into the layer from up to 30 starts, held with its bonds half made, and annealed. The lowest structures were climbed to saddles, or scanned along those bonds. Where the top was low, the precursor was also drawn back out by stages, to look for a higher point on its way in. DFT then converged the best path's top and its products, but didn't follow the path between them. A saddle has a negative curvature in DFT along the reacting bonds, and may have soft unstable motions besides. Where none was reached, the top is a structure that springs held, without the springs' energy, which can lie above or below the true saddle. Where the way in has a top too, the values are for the one whose free energy at 500 K is estimated to be higher, and each rate takes whichever is higher by its own method and temperature. A second learned potential also annealed some of the best structures, and its structure is used where DFT found that clearly lower. A lower pose or path, or another reaction altogether, may exist.", "warnings": "The optimiser's points go through the program's interface for dynamics, which can warn of a trajectory's energy whenever the search jumps to an unrelated structure. A real change of electronic state at a given structure shows against its single point, and is then listed as a doubt.", "states": "All of these are r²SCAN+rVV10's, unless a key names another method. An atom's number is its place in the cell, and a bonded neighbour is any atom within about 1.3 times the sum of the covalent radii, which at a saddle can be a mere contact. Energies count from the surface before the step, with any arriving gas far away. The dipole is the whole cell's, and is positive where its positive end is on top. The room above a site is the mean distance to the inhibitors' nearest heavy atom from points 1.5, 3 and 4.5 Å above it, each counted up to 6 Å. Positions are those of the precursor and the atoms that hold it, with the vacuum along +z.", "rates": "Rates are by transition-state theory, from each named method's energies on r²SCAN+rVV10's structures, with a value for each temperature. The spread is the range of the methods' logarithms. rev-vdW-DF2 and optB88-vdW are close kin, so their agreement shows little. Gases are ideal, with their translation, rigid rotation, symmetry number and spin. Vibrations from the clean face are r²SCAN+rVV10's harmonic ones for the same sort of state without the inhibitor, so they leave out any entropy that crowding takes. Estimated vibrations come from a rule of ours, which turns a gas's rigid motions into soft vibrations and is fitted to calculated ones, so their prefactors are only typical ones. On 919 calculated states, most of them outside that fit, it misses the free energy's thermal part by 12% on average (about 13-fold in a rate at 280 °C), and by far more with bulky ligands, so it's shifted to match a like calculated state where there is one. Every site is taken to cover 0.2 nm², to match the calculated one, to ignore its neighbours and to trap each molecule that strikes it while it's empty. Desorption follows from that by detailed balance. “At once” marks a constant over kT/h, about 10¹³ s⁻¹, where this theory fails and no spread is given. A reaction's rate is how fast an unreacted site is converted for good, if that were its only reaction. A product can fall back until its by-product leaves, or until a further step uses it up, which is assumed to take a second. Only the time that a site spends unreacted is counted, so a rate can exceed that step's. The rate includes the wait for a molecule, so it can't exceed the collisions, and methods that all reach that limit may still differ on the barrier. Tunnelling, other conformers and a weakly bound molecule's free gliding are left out, so the spread isn't the whole error. These are single steps on an ideal face, and not rates of growth."}, "known_errors": ["This method's transition states missed our check against measurements: r²SCAN+rVV10 put 18 of 19, mostly of small molecules on silicon and metals, lower against the gas than experiments do, and was off by 0.38 eV on average (76% of their mean size, or 3.7 decades in a rate at 250 °C), and rev-vdW-DF2 by 0.30 eV (59%). A second check judged r²SCAN+rVV10's mean errors by pass marks that we fixed beforehand. Its measurements are mostly of small molecules, and its desorptions mostly of weakly bound ones, near 200 K. The 55 free-energy barriers to desorption from metals were 22% off, mostly too high, which passes, but is no better than guessing one value for all (rev-vdW-DF2 was 30% off, mostly too low, and misses). Without Au and Ag r²SCAN+rVV10's error is 32%, which would miss. The 31 on bare oxides and graphite were 18% off, which passes (rev-vdW-DF2 was 29% off, and misses). The 20 prefactors of desorption were 1.5 decades off, mostly too high, which only just passes, but is no better than guessing one value for all. The 16 free-energy barriers to a first reaction on metals were 26% off, mostly too low, which misses (rev-vdW-DF2 was 26% off, mostly too low, and misses). The 14 free-energy barriers to a layer's decomposition on metals were 51% off, mostly too high, which misses, and is no better than guessing one value for all (rev-vdW-DF2 was 50% off, and misses). The worst was four times too high, in a perfect layer that left its fragments no free site, and 3 more layers gave no value. The 10 chances that a precursor reacts at a collision were 4.2 decades off, too high in 8, which misses, and is no better than guessing one value for all (rev-vdW-DF2 was 4.0 decades off, too high in 8, and misses). About half of those references are our estimates from the dose that saturates a face, whereas the calculation is for its best site. The 12 chances that H₂ or CH₄ reacts at a collision with a metal were 1.6 decades off, too high in 12, which passes (rev-vdW-DF2 was 1.0 decades off, too high in 10, and passes). The 43 full layers' densities were 27% off, which misses. On metals the outcome was right for 42 of 43 molecules that react on heating, and 18 of 27 that leave whole, which misses. Another 5 of its slowest cases hadn't ended. No rate was checked for a precursor of Mo, Ru or Hf, on a native oxide, or for any precursor on a layer.", "The layer is one packing in a small periodic cell, on an ideal slab, and a missing molecule repeats in every cell. A real layer has a range of gaps, and boundaries and dirt, and can spread aside to make room. A co-reactant can also change it, as by hydrolysing a silane's remaining ligands. So these numbers don't say whether a real film grows. No barrier in a layer has been checked against a measurement.", "Forty cases on layers were searched again, from another seed and with twice the effort. In r²SCAN+rVV10, 76 bound states moved by 0.06 eV on average (5% of the binding), and three were lower by 0.2 to 0.9 eV. 126 reactions' tops moved by 0.15 eV (13% of their mean distance from the gas's level): 12 were lower by 0.2 to 1.3 eV, and 14 higher by 0.2 to 1.0. So the fastest rate at 250 °C moved over a hundredfold on 17 of 75 faces. Both searches share their potentials and their rules for sites, and can miss the same path.", "Outside the rates, energies are electronic ones, extrapolated to no smearing, with no zero-point, thermal or entropy terms and no spin–orbit coupling. They hold for this slab and coverage, and the slab's size wasn't varied for this case.", "These are calculated steps on ideal slabs, and no forecast of whether or where a film grows, even where the methods agree. A rule that we built on such steps called 22 of 50 published cases of selective deposition rightly (44%), where always saying “no selectivity” gets 25."], "on_the_layer_with_one_molecule_missing": {"doubts": ["Some of these results are doubtful; see the notes after them."], "the_layer_alone": {"room_above_the_roomiest_site_Å": 6.0, "work_function_eV": 4.41, "dipole_e_Å": -1.87}, "binding": {"notes_on_the_results": {"doubts": ["No sound bound state of the whole precursor was found, but a pose reacted as DFT relaxed it."]}}, "reactions": [{"sort": "scission of its Ru–O bond", "equation": "RuO₄ → RuO₃* + O*", "outcome": "DFT relaxed its product. The proposed top lay beyond that, and DFT found no saddle or crest near it.", "doubts": ["Some of these results are doubtful; see the notes after them."], "values": [{"quantity": "reaction energy with all the products on the surface, from the layer and the gas apart", "eV": {"r²SCAN+rVV10": -8.17, "optB88-vdW": -7.22, "rev-vdW-DF2": -6.76, "r²SCAN+rVV10 on a finer k-mesh": -8.19}, "agreement": "The slab's 3 methods with dispersion agree on the sign, and span 1.41 eV, or 17% of r²SCAN+rVV10's value."}], "notes": ["optB88-vdW's values are less sure, since the program warned of the reaction's top, the products on the surface and the layer alone (density in vacuum).", "rev-vdW-DF2's values are less sure, since the program warned of the reaction's top, the products on the surface and the layer alone (density in vacuum).", "r²SCAN+rVV10 on a finer k-mesh's values are less sure, since the program warned of the reaction's top, the products on the surface and the layer alone (density in vacuum)."], "states": [{"state": "the products on the surface", "energy_eV": -8.17, "lengths_Å": {"Ru177–O178": 2.06, "O178–Ti121": 1.73}, "height_of_its_Ru_above_the_undisturbed_layer's_highest_heavy_atom_Å": -0.9, "bonded_neighbours_Å": {"Ti121": "O178 1.73, N151 2.08, N157 2.17, N150 2.18, N156 2.20, N101 2.45", "Ru177": "N156 1.98, O180 2.03, O179 2.04, O181 2.05, O178 2.06", "O178": "Ti121 1.73, Ru177 2.06"}, "bader_charges_e": {"Ti121": 2.02, "Ru177": 1.29, "O178": -0.97}, "work_function_eV": 5.04, "dipole_e_Å": -2.51}], "positions_Å": {"the products on the surface": "N101 0.00 0.00 10.23; Ti121 0.02 0.06 12.69; Ti123 -1.36 -4.06 12.70; Ti124 1.41 -2.70 12.70; Ti132 -2.72 -1.32 12.71; N150 -2.02 0.70 12.32; N151 0.68 2.01 12.34; N156 -0.66 -2.00 12.31; N157 2.04 -0.65 12.31; Ru177 -0.76 -2.06 14.29; O178 -0.07 -0.13 14.40; O179 -2.67 -1.38 14.44; O180 -1.38 -3.99 14.44; O181 1.18 -2.69 14.40"}, "notes_on_the_results": {"doubts": ["No top was located before its product, and none is given. A constrained structure beyond that product stands in for one in its rates, which would be about the same without it.", "The program warned of the electronic state or energy of the products on the surface (density in vacuum).", "Bonds that the equation doesn't show have changed in the products on the surface (Ru177–O179, Ru177–O180 and Ru177–O181 parted), and its energy includes that."]}}, {"sort": "the reaction of a pose as DFT relaxed it", "equation": "RuO₄ → its products* (Ru–O parted)", "outcome": "A pose that the learned potential had reached from the gas, with springs keeping the precursor whole, reacted as DFT relaxed it. No barrier before that pose was searched for.", "doubts": ["Some of these results are doubtful; see the notes after them."], "values": [{"quantity": "reaction energy with all the products on the surface, from the layer and the gas apart", "eV": {"r²SCAN+rVV10": -8.25, "optB88-vdW": -7.28, "rev-vdW-DF2": -6.84, "r²SCAN+rVV10 on a finer k-mesh": -8.27}, "agreement": "The slab's 3 methods with dispersion agree on the sign, and span 1.41 eV, or 17% of r²SCAN+rVV10's value."}], "notes": ["optB88-vdW's values are less sure, since the program warned of the products on the surface and the layer alone (density in vacuum).", "rev-vdW-DF2's values are less sure, since the program warned of the products on the surface and the layer alone (density in vacuum).", "r²SCAN+rVV10 on a finer k-mesh's values are less sure, since the program warned of the products on the surface and the layer alone (density in vacuum)."], "states": [{"state": "the products on the surface", "energy_eV": -8.25, "height_of_its_Ru_above_the_undisturbed_layer's_highest_heavy_atom_Å": -0.9, "bonded_neighbours_Å": {"Ru177": "N150 1.98, O180 2.03, O181 2.04, O178 2.05, O179 2.05"}, "bader_charges_e": {"Ru177": 1.29}, "work_function_eV": 5.02, "dipole_e_Å": -2.49}], "notes_on_the_results": {"doubts": ["The program warned of the electronic state or energy of the products on the surface (density in vacuum)."]}}], "not_searched": ["No further reaction was searched, since in the learned potential the precursor reacts freely with the face itself."], "rates": {"celsius": [150, 250, 350], "gas_pressure_Pa": 10, "log10_collisions_with_a_site_per_second": [4.3, 4.3, 4.2], "reactions": [{"equation": "RuO₄ → RuO₃* + O*", "note": "A constrained structure stands in for its transition state, so its rate is rough.", "vibrations": "from the clean face", "log10_chance_that_a_colliding_molecule_reacts_before_it_leaves": {"r²SCAN+rVV10": [0.0, 0.0, 0.0], "rev-vdW-DF2": [0.0, 0.0, 0.0], "optB88-vdW": [0.0, 0.0, 0.0], "spread": [0.0, 0.0, 0.0]}, "log10_rate_per_site_per_second_if_it_were_the_only_reaction": {"r²SCAN+rVV10": [4.3, 4.3, 4.2], "rev-vdW-DF2": [4.3, 4.3, 4.2], "optB88-vdW": [4.3, 4.3, 4.2], "spread": [0.0, 0.0, 0.0]}}, {"equation": "RuO₄ → its products* (Ru–O parted)", "note": "No barrier was found on the path to its product, so its rate is an upper limit.", "vibrations": "estimated", "log10_rate_per_site_per_second_if_it_were_the_only_reaction": {"r²SCAN+rVV10": [4.3, 4.3, 4.2], "rev-vdW-DF2": [4.3, 4.3, 4.2], "optB88-vdW": [4.3, 4.3, 4.2], "spread": [0.0, 0.0, 0.0]}}]}, "notes_on_the_results": {"doubts": ["The program warned of the electronic state or energy of the layer alone (density in vacuum)."]}}, "run_times": ["annealing of the layer with the learned potential PET-MAD and D3(BJ), 2 runs (176 to 184 atoms): 499 to 876 s each on 16 vCPUs (AMD EPYC).", "search for the precursor's poses on the layer with the learned potential PET-MAD and D3(BJ), 2 runs (181 to 189 atoms): 863 to 970 s each on 16 vCPUs (AMD EPYC).", "search for the precursor's reaction in the layer with the learned potential PET-MAD and D3(BJ), 2 runs (181 to 189 atoms): 2,570 to 3,202 s each on 16 vCPUs (AMD EPYC).", "r²SCAN+rVV10 relaxation of a molecule in the DFT code, with the learned potential PET-MAD choosing the steps (5 atoms): 27 s on 8 vCPUs (AMD EPYC).", "r²SCAN+rVV10 single point of a molecule in the DFT code, with a search for lower electronic states, 2 runs (5 atoms): 30 to 35 s each on 8 vCPUs (AMD EPYC).", "r²SCAN+rVV10 relaxation, with the learned potential PET-MAD choosing the steps, 13 runs (176 to 189 atoms): 308 to 2,168 s each on 16 vCPUs (AMD EPYC, Intel Xeon).", "r²SCAN+rVV10 single point, with a search for lower electronic states, 8 runs (176 to 189 atoms): 1,079 to 3,627 s each on 16 vCPUs (AMD EPYC, Intel Xeon).", "r²SCAN+rVV10 relaxation, with the learned potential PET-MAD choosing the steps, 2 runs (189 atoms): 647 to 1,189 s each on 32 vCPUs (AMD EPYC, Intel Xeon).", "r²SCAN+rVV10 single point, with a search for lower electronic states, 4 runs (181 to 189 atoms): 302 to 1,241 s each on 32 vCPUs (AMD EPYC, Intel Xeon).", "r²SCAN+rVV10 search for a saddle in the DFT code, with the learned potential PET-MAD choosing the steps, 2 runs (181 to 189 atoms): 2,428 to 4,370 s each on 16 vCPUs (Intel Xeon).", "anneals by molecular dynamics, and relaxations with a learned potential, and not DFT, 2 runs (181 to 189 atoms): 96 to 164 s each on one shared H100.", "r²SCAN+rVV10 search for a saddle in the DFT code, with the learned potential PET-MAD choosing the steps, 2 runs (181 to 189 atoms): 1,714 to 4,974 s each on 32 vCPUs (AMD EPYC, Intel Xeon).", "rev-vdW-DF2 single point, with a search for lower electronic states, 4 runs (176 to 184 atoms): 392 to 1,446 s each on 16 vCPUs (AMD EPYC, Intel Xeon).", "optB88-vdW single point, with a search for lower electronic states, 4 runs (176 to 184 atoms): 515 to 1,513 s each on 16 vCPUs (AMD EPYC, Intel Xeon).", "r²SCAN+rVV10 single point, with a search for lower electronic states, 7 runs (176 to 189 atoms): 804 to 1,763 s each on 60 vCPUs (AMD EPYC, Intel Xeon).", "rev-vdW-DF2 single point of a molecule in the DFT code, with a search for lower electronic states (5 atoms): 14 s on 8 vCPUs (AMD EPYC).", "optB88-vdW single point of a molecule in the DFT code, with a search for lower electronic states (5 atoms): 13 s on 8 vCPUs (AMD EPYC).", "rev-vdW-DF2 single point, with a search for lower electronic states, 3 runs (181 to 189 atoms): 262 to 1,121 s each on 32 vCPUs (AMD EPYC, Intel Xeon).", "optB88-vdW single point, with a search for lower electronic states, 3 runs (181 to 189 atoms): 403 to 624 s each on 32 vCPUs (AMD EPYC, Intel Xeon)."]}